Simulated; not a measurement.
{"material": "ScIr on InAlAs₂(001)", "family": "metallic compounds on III–V and II–VI semiconductors", "design": {"semiconductor": "InAlAs2", "face": "(001)", "contact": "ScIr"}, "name": "ScIr on InAlAs₂(001)", "semiconductor": "InAlAs2", "semiconductor_face": "(001)", "contact": "ScIr", "contact_structure": "relaxed from COD 1537629", "contact_space_group": "Pm-3m", "spin": "none, so any magnetic order is left out", "terminating_element": null, "segregated_element": null, "method": "Periodic cells of alternating semiconductor and contact, each with two interfaces and its own orientation of the contact, which takes the strain. The learned potential PET-MAD chose each cell's endings and arrangement. Our DFT code then relaxed all but the semiconductor's middle in r²SCAN (PAW, 480 eV). A barrier joins r²SCAN's Fermi level to the bulk's HSE06 band edges through the electrostatic potential in that middle, with spin–orbit coupling in the valence edge. It and the interface energy are means of the cell's two interfaces. The interface energy is against the bulk semiconductor and the strained contact, whose strain energy is the learned potential's, at the chemical potentials given, which are in the middle of any range that is left free, and against the pure element for any added atoms. That with no reservoir has each cell at the potentials that favour it least, of those that the two crystals allow with the difference between the two mixed elements held as given. A relaxation has settled once its forces are under 0.12 eV/Å and the next step promises under 0.03 eV, or once they are under 0.35 eV/Å and two steps have gained under 0.03 eV.", "check_against_measurements": {"summary": "This method failed its comparison with measurements on such contacts. Against 47 published barriers of cleanly laid contacts on III–V crystals, nearly all pure metals and two on an antimony-covered face, it was 0.30 eV off (root mean square), and 0.19 eV too low on average. The difference between two contacts on one crystal was 0.22 eV off, which is worse than the 0.17 eV of predicting none, though the difference between two semiconductors under one metal did beat that. These compounds, the ordered alloys and interface energies are unchecked. So these values are this method's, and aren't known to be a real contact's.", "properties": {}}, "notes": ["arsenic's chemical potential is against its layers as r²SCAN relaxed them, which lie much further apart than in grey arsenic", "every interface is clean and at 0 K; the search lets the outer 3 to 4 Å of each crystal mix, which for a reactive metal can take up most or all of the contact, as that may be only 11 Å thick", "the search is short and can miss the lowest arrangement, and the barriers have no image lowering or band bending", "the k-mesh is shifted to leave out the zone's centre, so states at a band's very edge aren't sampled; a negative barrier means that the Fermi level lies in the band, and its size is rough", "VASP supplied the band edges' small steps from the k-mesh to the true extrema, and the spin–orbit shift", "the two mixed elements' chemical potentials differ as the energies of formation of InAs and AlAs do, or as nearly as the contact allows", "InAlAs₂ is an ordered crystal, which stands for the alloy with equal parts"], "caution": "Some of these results are doubtful; see the notes after them.", "electron_barrier_eV": 0.5, "hole_barrier_eV": 0.86, "hse06_band_gap_eV": 1.36, "interface_energy_J_per_m2": 0.51, "interface_energy_with_no_reservoir_J_per_m2": 1.57, "values_are": "means over the cells", "cells_without_a_result": 0, "barrier_standard_error_eV": 0.1, "barrier_standard_error_is": "from the 0.14 eV by which such a contact's cells usually scatter", "chemical_potentials_against_the_elements_eV": {"In": -0.37, "Al": -0.85, "As": -0.37, "Sc": -1.14, "Ir": -1.14}, "cells": [{"contact_face": "(100)", "contact_strains_percent": [2.3, 2.3], "area_angstrom2": 86.3, "formula": "Al20As46In20Ir32Sc41", "electron_barrier_eV": 0.49, "hole_barrier_eV": 0.87, "interface_energy_J_per_m2": 0.42, "rough_electron_barriers_at_the_semiconductors_upper_and_lower_faces_from_the_field_in_its_middle_eV": [0.56, 0.43], "k_mesh": [4, 4, 1], "largest_force_eV_per_angstrom": 0.097, "relaxation_settled": true, "thickest_mixed_layer_angstrom": 2.0, "contact_atoms": 73, "contact_atoms_over_3.6_angstrom_from_the_semiconductors": 48, "structure_from_the_learned_potential": {"lattice_angstrom": [[4.156, 8.311, 0.0], [-8.311, 4.156, 0.0], [-0.168, 1.081, 40.258]], "species": ["Sc", "Sc", "Sc", "Sc", "Sc", "Sc", "Sc", "Sc", "Ir", "Ir", "Ir", "Ir", "Ir", "Ir", "Ir", "Ir", "Sc", "Sc", "Sc", "Sc", "Sc", "Sc", "Sc", "Sc", "As", "As", "As", "As", "As", "In", "In", "In", "In", "In", "As", "As", "As", "As", "As", "Al", "Al", "Al", "Al", "Al", "As", "As", "As", "As", "As", "In", "In", "In", "In", "In", "As", "As", "As", "As", "As", "Al", "Al", "Al", "Al", "Al", "As", "As", "As", "As", "As", "In", "In", "In", "In", "In", "As", "As", "As", "As", "As", "Al", "Al", "Al", "Al", "Al", "As", "As", "As", "As", "As", "In", "In", "In", "In", "In", "As", "As", "As", "As", "As", "Al", "Al", "Al", "Al", "Sc", "As", "As", "As", "Al", "As", "As", "As", "Sc", "Sc", "Sc", "Sc", "Sc", "Sc", "Sc", "Sc", "Ir", "Ir", "Ir", "Ir", "Ir", "Ir", "Ir", "Ir", "Sc", "Sc", "Sc", "Sc", "Sc", "Sc", "Sc", "Sc", "Ir", "Ir", "Ir", "Ir", "Ir", "Ir", "Ir", "Ir", "Sc", "Sc", "Sc", "Sc", "Sc", "Sc", "Sc", "Sc", "Ir", "Ir", "Ir", "Ir", "Ir", "Ir", "Ir", "Ir"], "cartesian_positions_angstrom": [[2.066, 5.198, -16.789], [-2.087, 7.29, -16.784], [1.028, 8.334, -16.741], [-1.049, 4.153, -16.746], [-5.202, 6.224, -16.726], [-3.129, 10.42, -16.722], [-4.17, 3.137, -16.721], [-0.007, 1.041, -16.721], [-0.01, 6.243, -15.148], [-1.046, 9.43, -15.172], [-4.165, 8.321, -15.142], [1.026, 3.06, -15.182], [3.118, 7.332, -15.115], [-3.134, 5.155, -15.122], [-2.088, 2.088, -15.082], [-6.243, 4.167, -15.06], [2.074, 5.202, -13.691], [-2.096, 7.282, -13.688], [0.886, 8.338, -13.541], [-0.904, 4.144, -13.538], [-5.241, 6.333, -13.464], [-3.091, 10.308, -13.462], [-4.101, 3.08, -13.46], [-0.078, 1.096, -13.458], [2.952, 7.275, -12.279], [-2.973, 5.212, -12.28], [-6.242, 4.168, -12.09], [-1.309, 8.808, -11.72], [1.299, 3.677, -11.717], [-2.061, 2.085, -10.686], [2.045, 5.818, -10.212], [-2.03, 6.657, -10.218], [-1.988, 10.687, -9.984], [-6.314, 5.961, -9.979], [-4.106, 6.287, -8.616], [-4.19, 10.351, -8.614], [0.006, 6.242, -8.626], [-3.941, 2.171, -8.636], [-0.2, 1.997, -8.624], [-4.085, 4.185, -7.243], [-4.151, 8.319, -7.21], [-0.062, -0.018, -7.237], [-0.027, 4.108, -7.292], [0.033, 8.376, -7.293], [-6.227, 4.156, -5.952], [-6.258, 8.309, -5.926], [2.053, 8.301, -5.883], [-2.047, 4.167, -5.883], [-2.045, 8.315, -5.925], [-2.078, 10.389, -4.298], [-6.233, 6.233, -4.298], [2.078, 6.233, -4.298], [-2.078, 2.078, -4.298], [-2.078, 6.233, -4.298], [-4.156, 2.078, -2.695], [-4.156, 6.233, -2.695], [-4.156, 10.389, -2.695], [0.0, 2.078, -2.695], [0.0, 6.233, -2.695], [-4.156, 4.156, -1.348], [-4.156, 8.311, -1.348], [0.0, 0.0, -1.348], [0.0, 4.156, -1.348], [0.0, 8.311, -1.348], [-6.233, 4.156, 0.0], [-6.233, 8.311, 0.0], [2.078, 8.311, 0.0], [-2.078, 4.156, 0.0], [-2.078, 8.311, 0.0], [-2.078, 10.389, 1.603], [-6.233, 6.233, 1.603], [2.078, 6.233, 1.603], [-2.078, 2.078, 1.603], [-2.078, 6.233, 1.603], [-4.156, 2.078, 3.206], [-4.156, 6.233, 3.206], [-4.156, 10.389, 3.206], [0.0, 2.078, 3.206], [0.0, 6.233, 3.206], [-4.156, 4.156, 4.554], [-4.156, 8.311, 4.554], [0.0, 0.0, 4.554], [0.0, 4.156, 4.554], [0.0, 8.311, 4.554], [-6.237, 4.117, 5.95], [-6.214, 8.323, 5.886], [2.078, 8.31, 5.907], [-2.084, 4.173, 5.926], [-2.089, 8.3, 5.894], [2.18, 6.231, 7.494], [-6.212, 6.254, 7.48], [-2.116, 2.081, 7.499], [-2.063, 6.263, 7.529], [-2.178, 10.316, 7.546], [0.0, 2.123, 9.078], [-0.064, 10.25, 9.101], [0.088, 6.178, 9.094], [-4.136, 6.27, 9.177], [-4.172, 10.358, 9.271], [-4.403, 4.074, 10.288], [-0.381, 4.146, 10.444], [-8.163, 4.237, 10.462], [0.452, 8.224, 10.444], [-5.16, 8.258, 10.77], [-2.475, 4.001, 11.779], [-6.172, 4.586, 11.904], [2.418, 8.547, 11.971], [-3.137, 6.47, 12.05], [-0.776, 7.459, 12.383], [0.968, 4.093, 12.486], [-4.145, 9.506, 12.817], [1.873, 6.411, 13.794], [-0.296, 2.052, 13.878], [-4.291, 4.202, 13.906], [-5.376, 7.181, 13.952], [-1.179, 5.204, 13.953], [0.809, 9.43, 13.966], [-3.183, 11.608, 14.004], [-2.249, 8.439, 14.236], [-3.281, 6.235, 15.511], [0.856, 4.185, 15.516], [-2.228, 3.126, 15.538], [-0.102, 7.327, 15.564], [-4.43, 9.419, 15.561], [2.939, 8.385, 15.568], [-1.175, 10.519, 15.578], [-6.44, 5.28, 15.602], [1.883, 6.287, 17.13], [-1.202, 5.236, 17.152], [-5.379, 7.328, 17.156], [-0.183, 2.138, 17.161], [-3.308, 11.488, 17.18], [-4.324, 4.222, 17.174], [0.872, 9.405, 17.188], [-2.255, 8.365, 17.221], [-2.253, 3.179, 18.765], [2.934, 8.364, 18.786], [-6.409, 5.251, 18.771], [-1.215, 10.45, 18.754], [-0.184, 7.321, 18.773], [0.861, 4.209, 18.752], [-4.346, 9.405, 18.725], [-3.287, 6.285, 18.752], [0.857, 9.407, 20.351], [1.898, 6.286, 20.324], [-3.297, 11.482, 20.348], [-2.259, 8.369, 20.342], [-1.216, 5.245, 20.341], [-0.18, 2.13, 20.349], [-5.374, 7.324, 20.339], [-4.335, 4.208, 20.349], [-2.256, 3.17, 21.936], [2.938, 8.368, 21.954], [-6.411, 5.248, 21.932], [-1.222, 10.451, 21.913], [-0.179, 7.325, 21.927], [0.866, 4.2, 21.908], [-4.334, 9.402, 21.913], [-3.295, 6.282, 21.938]]}, "structure_relaxed_in_r2scan": {"lattice_angstrom": [[4.156, 8.311, 0.0], [-8.311, 4.156, 0.0], [-0.159, 1.087, 40.252]], "species": ["Sc", "Sc", "Sc", "Sc", "Sc", "Sc", "Sc", "Sc", "Ir", "Ir", "Ir", "Ir", "Ir", "Ir", "Ir", "Ir", "Sc", "Sc", "Sc", "Sc", "Sc", "Sc", "Sc", "Sc", "As", "As", "As", "As", "As", "In", "In", "In", "In", "In", "As", "As", "As", "As", "As", "Al", "Al", "Al", "Al", "Al", "As", "As", "As", "As", "As", "In", "In", "In", "In", "In", "As", "As", "As", "As", "As", "Al", "Al", "Al", "Al", "Al", "As", "As", "As", "As", "As", "In", "In", "In", "In", "In", "As", "As", "As", "As", "As", "Al", "Al", "Al", "Al", "Al", "As", "As", "As", "As", "As", "In", "In", "In", "In", "In", "As", "As", "As", "As", "As", "Al", "Al", "Al", "Al", "Sc", "As", "As", "As", "Al", "As", "As", "As", "Sc", "Sc", "Sc", "Sc", "Sc", "Sc", "Sc", "Sc", "Ir", "Ir", "Ir", "Ir", "Ir", "Ir", "Ir", "Ir", "Sc", "Sc", "Sc", "Sc", "Sc", "Sc", "Sc", "Sc", "Ir", "Ir", "Ir", "Ir", "Ir", "Ir", "Ir", "Ir", "Sc", "Sc", "Sc", "Sc", "Sc", "Sc", "Sc", "Sc", "Ir", "Ir", "Ir", "Ir", "Ir", "Ir", "Ir", "Ir"], "cartesian_positions_angstrom": [[2.065, 5.193, -16.784], [-2.09, 7.292, -16.779], [1.028, 8.331, -16.735], [-1.047, 4.151, -16.738], [-5.199, 6.225, -16.72], [-3.141, 10.42, -16.714], [-4.162, 3.141, -16.734], [-0.016, 1.031, -16.732], [-0.012, 6.241, -15.148], [-1.041, 9.446, -15.2], [-4.17, 8.324, -15.137], [1.013, 3.043, -15.194], [3.088, 7.32, -15.11], [-3.104, 5.171, -15.121], [-2.089, 2.088, -15.094], [-6.243, 4.164, -15.088], [2.058, 5.192, -13.682], [-2.086, 7.301, -13.691], [0.87, 8.358, -13.531], [-0.885, 4.122, -13.52], [-5.272, 6.36, -13.463], [-3.082, 10.294, -13.46], [-4.129, 3.101, -13.521], [-0.052, 1.074, -13.516], [2.96, 7.28, -12.298], [-3.001, 5.217, -12.328], [-6.246, 4.166, -12.034], [-1.294, 8.796, -11.688], [1.294, 3.709, -11.656], [-2.057, 2.084, -10.731], [2.047, 5.809, -10.214], [-2.031, 6.678, -10.238], [-1.98, 10.679, -9.962], [-6.326, 5.967, -9.958], [-4.1, 6.268, -8.608], [-4.194, 10.358, -8.596], [-0.001, 6.239, -8.617], [-3.919, 2.167, -8.616], [-0.225, 1.993, -8.601], [-4.08, 4.177, -7.232], [-4.15, 8.311, -7.212], [-0.065, -0.018, -7.223], [-0.018, 4.107, -7.293], [0.022, 8.369, -7.296], [-6.228, 4.156, -5.937], [-6.254, 8.308, -5.915], [2.042, 8.3, -5.872], [-2.039, 4.168, -5.871], [-2.05, 8.316, -5.912], [-2.078, 10.389, -4.298], [-6.233, 6.233, -4.298], [2.078, 6.233, -4.298], [-2.078, 2.078, -4.298], [-2.078, 6.233, -4.298], [-4.156, 2.078, -2.695], [-4.156, 6.233, -2.695], [-4.156, 10.389, -2.695], [0.0, 2.078, -2.695], [0.0, 6.233, -2.695], [-4.156, 4.156, -1.348], [-4.156, 8.311, -1.348], [0.0, 0.0, -1.348], [0.0, 4.156, -1.348], [0.0, 8.311, -1.348], [-6.233, 4.156, 0.0], [-6.233, 8.311, 0.0], [2.078, 8.311, 0.0], [-2.078, 4.156, 0.0], [-2.078, 8.311, 0.0], [-2.078, 10.389, 1.603], [-6.233, 6.233, 1.603], [2.078, 6.233, 1.603], [-2.078, 2.078, 1.603], [-2.078, 6.233, 1.603], [-4.156, 2.078, 3.206], [-4.156, 6.233, 3.206], [-4.156, 10.389, 3.206], [0.0, 2.078, 3.206], [0.0, 6.233, 3.206], [-4.156, 4.156, 4.554], [-4.156, 8.311, 4.554], [0.0, 0.0, 4.554], [0.0, 4.156, 4.554], [0.0, 8.311, 4.554], [-6.25, 4.112, 5.918], [-6.224, 8.332, 5.874], [2.076, 8.307, 5.905], [-2.083, 4.167, 5.914], [-2.091, 8.302, 5.886], [2.175, 6.226, 7.518], [-6.232, 6.248, 7.448], [-2.125, 2.078, 7.507], [-2.09, 6.259, 7.523], [-2.2, 10.323, 7.545], [-0.007, 2.125, 9.072], [-0.089, 10.276, 9.089], [0.05, 6.197, 9.079], [-4.19, 6.256, 9.101], [-4.174, 10.351, 9.289], [-4.399, 4.108, 10.28], [-0.357, 4.157, 10.442], [-8.177, 4.236, 10.471], [0.413, 8.249, 10.436], [-5.056, 8.18, 10.828], [-2.463, 4.036, 11.746], [-6.174, 4.569, 11.893], [2.363, 8.593, 11.911], [-3.103, 6.452, 12.114], [-0.71, 7.427, 12.432], [1.001, 4.08, 12.471], [-4.164, 9.581, 12.858], [1.896, 6.455, 13.764], [-0.28, 2.024, 13.875], [-4.272, 4.18, 13.919], [-5.343, 7.194, 13.951], [-1.168, 5.161, 13.984], [0.859, 9.434, 13.991], [-3.148, 11.622, 14.022], [-2.234, 8.47, 14.204], [-3.265, 6.246, 15.512], [0.881, 4.185, 15.516], [-2.211, 3.119, 15.551], [-0.118, 7.324, 15.568], [-4.383, 9.424, 15.585], [2.961, 8.378, 15.577], [-1.157, 10.508, 15.592], [-6.406, 5.288, 15.592], [1.9, 6.29, 17.112], [-1.196, 5.233, 17.156], [-5.36, 7.33, 17.149], [-0.165, 2.135, 17.156], [-3.289, 11.498, 17.182], [-4.305, 4.219, 17.166], [0.886, 9.406, 17.187], [-2.254, 8.373, 17.214], [-2.241, 3.181, 18.768], [2.937, 8.363, 18.78], [-6.395, 5.254, 18.772], [-1.206, 10.454, 18.762], [-0.178, 7.326, 18.754], [0.871, 4.209, 18.744], [-4.338, 9.411, 18.734], [-3.281, 6.288, 18.755], [0.87, 9.413, 20.35], [1.906, 6.288, 20.314], [-3.292, 11.487, 20.348], [-2.252, 8.373, 20.335], [-1.207, 5.246, 20.34], [-0.173, 2.133, 20.34], [-5.366, 7.329, 20.336], [-4.324, 4.21, 20.345], [-2.246, 3.174, 21.926], [2.941, 8.366, 21.94], [-6.404, 5.253, 21.922], [-1.22, 10.447, 21.91], [-0.171, 7.328, 21.91], [0.876, 4.211, 21.902], [-4.332, 9.407, 21.908], [-3.285, 6.293, 21.932]]}}, {"contact_face": "(110)", "contact_strains_percent": [2.3, -3.6], "area_angstrom2": 86.3, "formula": "Al19As45In20Ir28Sc35", "electron_barrier_eV": 0.51, "hole_barrier_eV": 0.85, "interface_energy_J_per_m2": 0.59, "rough_electron_barriers_at_the_semiconductors_upper_and_lower_faces_from_the_field_in_its_middle_eV": [0.39, 0.63], "k_mesh": [4, 4, 1], "largest_force_eV_per_angstrom": 0.047, "relaxation_settled": true, "thickest_mixed_layer_angstrom": 2.4, "contact_atoms": 63, "contact_atoms_over_3.6_angstrom_from_the_semiconductors": 30, "structure_from_the_learned_potential": {"lattice_angstrom": [[4.156, 8.311, 0.0], [-8.311, 4.156, 0.0], [3.145, 2.365, 36.926]], "species": ["Sc", "Sc", "Sc", "Sc", "Sc", "Ir", "Sc", "Ir", "Ir", "Ir", "Ir", "Ir", "Sc", "Ir", "Sc", "Sc", "Ir", "Sc", "Ir", "Sc", "Sc", "As", "As", "As", "As", "As", "Sc", "In", "In", "In", "In", "In", "As", "As", "As", "As", "As", "Al", "Al", "Al", "Al", "Al", "As", "As", "As", "As", "As", "In", "In", "In", "In", "In", "As", "As", "As", "As", "As", "Al", "Al", "Al", "Al", "Al", "As", "As", "As", "As", "As", "In", "In", "In", "In", "In", "As", "As", "As", "As", "As", "Al", "Al", "Al", "Al", "Al", "As", "As", "As", "As", "As", "In", "In", "In", "In", "In", "As", "As", "As", "As", "As", "Al", "Al", "Al", "Al", "Sc", "As", "As", "As", "As", "Sc", "Sc", "As", "Sc", "Ir", "Ir", "Sc", "Ir", "Ir", "Sc", "Ir", "Sc", "Ir", "Sc", "Sc", "Ir", "Sc", "Ir", "Ir", "Ir", "Ir", "Ir", "Ir", "Sc", "Sc", "Sc", "Sc", "Sc", "Sc", "Ir", "Ir", "Ir", "Ir", "Ir", "Ir", "Sc", "Sc", "Sc", "Sc", "Sc", "Sc"], "cartesian_positions_angstrom": [[0.88, 9.181, -15.632], [1.539, 3.684, -15.57], [-1.224, 5.056, -15.57], [-1.886, 10.598, -15.657], [-3.982, 6.443, -15.498], [-0.891, 2.269, -15.601], [3.618, 7.843, -15.607], [1.195, 6.472, -15.567], [-3.602, 3.686, -15.577], [-6.398, 5.067, -15.562], [-4.33, 9.197, -15.517], [-1.556, 7.806, -15.457], [-2.319, 2.801, -13.346], [-5.561, 7.035, -13.333], [2.628, 5.894, -13.325], [0.449, 1.463, -13.3], [-2.483, 5.753, -13.253], [-0.161, 7.119, -13.202], [-3.218, 11.22, -13.505], [-5.078, 4.355, -13.155], [-3.023, 8.458, -13.013], [0.11, 4.283, -13.086], [-0.651, 9.823, -13.275], [2.261, 8.406, -11.899], [-3.181, 4.249, -11.28], [-5.064, 8.375, -11.27], [-3.654, 11.618, -11.057], [-6.037, 5.897, -10.504], [-2.196, 6.595, -10.425], [-1.662, 9.511, -10.429], [-2.071, 2.106, -10.057], [1.976, 6.199, -10.003], [0.16, 2.097, -8.724], [-4.023, 10.468, -8.619], [-0.178, 6.213, -8.632], [-0.024, 10.333, -8.52], [-4.163, 6.274, -8.606], [-4.144, 4.204, -7.272], [-4.191, 8.337, -7.276], [0.036, 0.07, -7.256], [0.001, 4.127, -7.282], [0.002, 8.263, -7.195], [-6.208, 4.167, -5.906], [-6.25, 8.33, -5.916], [2.106, 8.307, -5.909], [-2.069, 4.135, -5.925], [-2.108, 8.307, -5.907], [-2.078, 10.389, -4.298], [-6.233, 6.233, -4.298], [2.078, 6.233, -4.298], [-2.078, 2.078, -4.298], [-2.078, 6.233, -4.298], [-4.156, 2.078, -2.695], [-4.156, 6.233, -2.695], [-4.156, 10.389, -2.695], [0.0, 2.078, -2.695], [0.0, 6.233, -2.695], [-4.156, 4.156, -1.348], [-4.156, 8.311, -1.348], [0.0, 0.0, -1.348], [0.0, 4.156, -1.348], [0.0, 8.311, -1.348], [-6.233, 4.156, 0.0], [-6.233, 8.311, 0.0], [2.078, 8.311, 0.0], [-2.078, 4.156, 0.0], [-2.078, 8.311, 0.0], [-2.078, 10.389, 1.603], [-6.233, 6.233, 1.603], [2.078, 6.233, 1.603], [-2.078, 2.078, 1.603], [-2.078, 6.233, 1.603], [-4.156, 2.078, 3.206], [-4.156, 6.233, 3.206], [-4.156, 10.389, 3.206], [0.0, 2.078, 3.206], [0.0, 6.233, 3.206], [-4.156, 4.156, 4.554], [-4.156, 8.311, 4.554], [0.0, 0.0, 4.554], [0.0, 4.156, 4.554], [0.0, 8.311, 4.554], [-6.23, 4.181, 5.91], [-6.238, 8.288, 5.924], [2.082, 8.328, 5.902], [-2.081, 4.194, 5.938], [-2.082, 8.263, 5.904], [-2.016, 10.379, 7.427], [1.964, 6.241, 7.465], [-2.153, 2.103, 7.499], [-6.157, 6.223, 7.557], [-2.045, 6.248, 7.602], [-4.161, 10.372, 8.975], [-0.028, 2.182, 9.088], [-0.046, 9.993, 9.081], [-4.117, 6.013, 9.218], [0.038, 6.448, 9.229], [-4.212, 12.476, 10.221], [-4.251, 8.222, 10.163], [0.082, 4.365, 10.363], [-4.087, 3.127, 10.97], [-0.002, 8.331, 11.305], [-6.32, 4.086, 11.637], [-6.115, 8.251, 11.83], [-1.872, 4.313, 12.003], [-2.544, 8.099, 12.1], [0.278, 2.202, 12.208], [-4.373, 5.877, 12.132], [2.468, 7.954, 12.311], [-3.859, 10.37, 12.22], [-2.495, 1.942, 12.446], [-2.266, 9.547, 14.427], [0.933, 5.349, 14.202], [-1.503, 3.967, 14.458], [0.528, 8.092, 14.41], [-1.858, 6.686, 14.331], [1.244, 2.585, 14.58], [-4.043, 2.613, 14.386], [3.303, 6.769, 14.512], [-6.697, 4.055, 14.415], [-4.625, 8.122, 14.445], [-4.301, 5.399, 14.639], [-1.206, 1.203, 14.684], [0.214, 0.492, 16.838], [2.299, 4.709, 16.672], [-2.591, 1.934, 16.812], [-0.477, 6.038, 16.644], [-5.343, 3.274, 16.765], [-3.238, 7.434, 16.726], [1.899, 7.429, 16.756], [-0.116, 3.311, 16.765], [-0.84, 8.806, 16.68], [-2.892, 4.662, 16.766], [-3.582, 10.207, 16.749], [-5.679, 6.061, 16.806], [3.311, 6.742, 19.059], [1.242, 2.6, 19.036], [0.537, 8.135, 19.024], [-1.513, 3.971, 19.07], [-2.208, 9.504, 19.071], [-4.297, 5.363, 19.062], [0.9, 5.373, 19.011], [-1.203, 1.19, 19.078], [-1.854, 6.762, 19.02], [-3.97, 2.561, 19.089], [-4.631, 8.144, 19.03], [-6.716, 3.951, 19.074]]}, "structure_relaxed_in_r2scan": {"lattice_angstrom": [[4.156, 8.311, 0.0], [-8.311, 4.156, 0.0], [3.107, 2.281, 36.89]], "species": ["Sc", "Sc", "Sc", "Sc", "Sc", "Ir", "Sc", "Ir", "Ir", "Ir", "Ir", "Ir", "Sc", "Ir", "Sc", "Sc", "Ir", "Sc", "Ir", "Sc", "Sc", "As", "As", "As", "As", "As", "Sc", "In", "In", "In", "In", "In", "As", "As", "As", "As", "As", "Al", "Al", "Al", "Al", "Al", "As", "As", "As", "As", "As", "In", "In", "In", "In", "In", "As", "As", "As", "As", "As", "Al", "Al", "Al", "Al", "Al", "As", "As", "As", "As", "As", "In", "In", "In", "In", "In", "As", "As", "As", "As", "As", "Al", "Al", "Al", "Al", "Al", "As", "As", "As", "As", "As", "In", "In", "In", "In", "In", "As", "As", "As", "As", "As", "Al", "Al", "Al", "Al", "Sc", "As", "As", "As", "As", "Sc", "Sc", "As", "Sc", "Ir", "Ir", "Sc", "Ir", "Ir", "Sc", "Ir", "Sc", "Ir", "Sc", "Sc", "Ir", "Sc", "Ir", "Ir", "Ir", "Ir", "Ir", "Ir", "Sc", "Sc", "Sc", "Sc", "Sc", "Sc", "Ir", "Ir", "Ir", "Ir", "Ir", "Ir", "Sc", "Sc", "Sc", "Sc", "Sc", "Sc"], "cartesian_positions_angstrom": [[0.941, 9.234, -15.66], [1.581, 3.735, -15.547], [-1.152, 5.086, -15.559], [-1.83, 10.664, -15.706], [-3.952, 6.497, -15.456], [-0.837, 2.297, -15.605], [3.677, 7.845, -15.614], [1.261, 6.507, -15.57], [-3.549, 3.751, -15.587], [-6.366, 5.083, -15.571], [-4.268, 9.241, -15.512], [-1.509, 7.862, -15.484], [-2.316, 2.783, -13.38], [-5.623, 6.996, -13.324], [2.668, 5.928, -13.335], [0.43, 1.43, -13.323], [-2.416, 5.728, -13.246], [-0.092, 7.068, -13.191], [-3.123, 11.171, -13.462], [-5.05, 4.352, -13.231], [-3.002, 8.419, -12.973], [0.102, 4.24, -12.971], [-0.687, 9.67, -13.42], [2.155, 8.376, -11.821], [-3.218, 4.195, -11.312], [-5.073, 8.334, -11.292], [-3.726, 11.667, -11.028], [-6.069, 5.906, -10.508], [-2.217, 6.569, -10.456], [-1.718, 9.553, -10.441], [-2.092, 2.102, -10.024], [1.966, 6.153, -10.002], [0.147, 2.088, -8.689], [-4.042, 10.448, -8.592], [-0.205, 6.202, -8.637], [-0.058, 10.34, -8.51], [-4.172, 6.25, -8.609], [-4.157, 4.191, -7.257], [-4.198, 8.315, -7.269], [0.014, 0.052, -7.247], [-0.017, 4.128, -7.272], [-0.01, 8.26, -7.211], [-6.227, 4.166, -5.891], [-6.261, 8.326, -5.905], [2.086, 8.305, -5.9], [-2.08, 4.141, -5.903], [-2.112, 8.305, -5.898], [-2.078, 10.389, -4.298], [-6.233, 6.233, -4.298], [2.078, 6.233, -4.298], [-2.078, 2.078, -4.298], [-2.078, 6.233, -4.298], [-4.156, 2.078, -2.695], [-4.156, 6.233, -2.695], [-4.156, 10.389, -2.695], [0.0, 2.078, -2.695], [0.0, 6.233, -2.695], [-4.156, 4.156, -1.348], [-4.156, 8.311, -1.348], [0.0, 0.0, -1.348], [0.0, 4.156, -1.348], [0.0, 8.311, -1.348], [-6.233, 4.156, 0.0], [-6.233, 8.311, 0.0], [2.078, 8.311, 0.0], [-2.078, 4.156, 0.0], [-2.078, 8.311, 0.0], [-2.078, 10.389, 1.603], [-6.233, 6.233, 1.603], [2.078, 6.233, 1.603], [-2.078, 2.078, 1.603], [-2.078, 6.233, 1.603], [-4.156, 2.078, 3.206], [-4.156, 6.233, 3.206], [-4.156, 10.389, 3.206], [0.0, 2.078, 3.206], [0.0, 6.233, 3.206], [-4.156, 4.156, 4.554], [-4.156, 8.311, 4.554], [0.0, 0.0, 4.554], [0.0, 4.156, 4.554], [0.0, 8.311, 4.554], [-6.233, 4.193, 5.902], [-6.239, 8.308, 5.915], [2.08, 8.346, 5.902], [-2.083, 4.201, 5.926], [-2.09, 8.291, 5.894], [-2.055, 10.402, 7.445], [1.959, 6.256, 7.474], [-2.181, 2.121, 7.515], [-6.164, 6.242, 7.551], [-2.06, 6.267, 7.584], [-4.196, 10.421, 9.01], [-0.034, 2.21, 9.063], [-0.082, 10.042, 9.073], [-4.12, 6.042, 9.192], [0.012, 6.465, 9.206], [-4.251, 12.548, 10.226], [-4.248, 8.24, 10.157], [0.086, 4.377, 10.336], [-4.095, 3.1, 11.014], [-0.037, 8.336, 11.304], [-6.365, 4.139, 11.625], [-6.103, 8.297, 11.778], [-1.881, 4.265, 11.98], [-2.558, 8.089, 12.119], [0.323, 2.277, 12.24], [-4.342, 5.863, 12.119], [2.322, 7.826, 12.415], [-3.855, 10.394, 12.185], [-2.459, 1.872, 12.425], [-2.195, 9.535, 14.401], [0.979, 5.33, 14.211], [-1.462, 3.967, 14.428], [0.577, 8.072, 14.396], [-1.821, 6.673, 14.346], [1.286, 2.551, 14.593], [-3.988, 2.602, 14.377], [3.355, 6.769, 14.505], [-6.659, 4.012, 14.404], [-4.586, 8.123, 14.439], [-4.264, 5.387, 14.596], [-1.15, 1.209, 14.664], [0.251, 0.474, 16.798], [2.335, 4.691, 16.653], [-2.563, 1.907, 16.774], [-0.445, 6.028, 16.641], [-5.308, 3.25, 16.742], [-3.203, 7.415, 16.696], [1.942, 7.419, 16.75], [-0.082, 3.293, 16.751], [-0.808, 8.798, 16.694], [-2.868, 4.642, 16.736], [-3.546, 10.177, 16.742], [-5.643, 6.042, 16.784], [3.34, 6.712, 19.029], [1.27, 2.56, 19.013], [0.564, 8.114, 19.042], [-1.492, 3.944, 19.014], [-2.194, 9.476, 19.059], [-4.272, 5.329, 19.014], [0.934, 5.356, 18.982], [-1.175, 1.158, 19.034], [-1.833, 6.746, 18.999], [-3.952, 2.529, 19.055], [-4.609, 8.113, 19.0], [-6.697, 3.915, 19.041]]}}], "notes_on_the_results": {"notes": ["in cells 1 and 2 the two interfaces together are rich in the semiconductor's anions, as the search could choose among a face's endings and add atoms; a real contact with fewer to draw on could have another barrier", "in all of its cells the two crystals have mixed, so the interface isn't abrupt: the barrier there is that of the mixed layer found, and not of the contact's own crystal and face, and the interface energy includes the heat of that reaction, as far as this thin cell and short search let it go", "the search could add or remove atoms at the chemical potentials given, as if from a reservoir, and the interface energy includes what that gained; had the two crystals been their only source, with pure elements left over or the alloy's proportions shifted, the same cells would give 1.57 J/m², or less if those elements reacted in turn", "along (001) this ordered alloy is a stack of pure planes, and the search tried only three of each face's four endings, so which parent compound's layer meets the contact, and a surplus of up to a plane, may come from that limit or from only a slight preference"]}, "run_times": ["structure search with the learned potential PET-MAD, 5 runs (114 to 186 atoms): 592 to 1,047 s each on 16 vCPUs (AMD EPYC).", "r²SCAN relaxation in our DFT code, 2 runs (147 to 159 atoms): 272 to 552 s each on 16 vCPUs (AMD EPYC).", "r²SCAN single point in our DFT code (159 atoms): 750 s on 60 vCPUs (Intel Xeon).", "r²SCAN single point in our DFT code (147 atoms): 276 s on 60 vCPUs (AMD EPYC)."]}